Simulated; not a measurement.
{"formula": "BaTiO3", "space_group": "R3m", "property": "phonon spectrum", "method": {"name": "harmonic phonons by finite displacements in r²SCAN", "program": "The DFT code for the forces and phonopy 4.13 for the interpolation, with our own scripts for the force constants and sums", "known_error": "In our tests of r²SCAN on insulators without moments, the highest optical frequency at Γ, without any longitudinal shift, was typically 1.3% from the measured one (91 crystals) and the entropy at 298 K 1.2% (62), with nine in ten within about 6 and 4%, but one soft polar mode was 30% too low."}, "notes": ["The force constants are from frozen waves at 8 distinct wavevectors, on a superlattice that is at least 13 Å across.", "The LO–TO splitting is from Born charges and ε∞ found by perturbation theory with r²SCAN.", "The optical frequencies at Γ are without the shift of the longitudinal modes.", "The sums over the modes are given whether or not the crystal survives to each temperature, and leave out anharmonicity and thermal expansion.", "An instability between the calculated wavevectors could be missed, as could a weak one to a uniform strain.", "The Debye temperature is that of a Debye spectrum with the same mean frequency, and can lie far from the usual one, which rests on the sound waves.", "The dispersion's lines are in the reciprocal axes of the conventional cell, and run from Γ up to the wave that doubles the primitive cell. A point with * is interpolated, which is least sure for the lowest branches, and can make a real mode imaginary. At ζ = 0 the longitudinal modes have their shift for that direction.", "Wavevectors q are in the reciprocal axes of the conventional cell.", "The remaining notes are on the crystal's structure and ground state.", "The gap in r²SCAN is typically 20 to 30% too narrow, by our tests."], "structure": {"cell": {"a": 5.68, "c": 6.994}, "sites": [["Ba", "3a", 0, 0, 0], ["Ti", "3a", 0, 0, 0.4866], ["O", "9b", 0.1635, 0.8365, 0.3496]], "relaxed_in": "r²SCAN", "starting_structure": "a measured one from the Crystallography Open Database"}, "values": {"has_imaginary_modes": false, "highest_frequency_cm-1": 781, "optical_frequencies_at_gamma_cm-1": [170, 170, 172, 243, 243, 288, 303, 307, 307, 478, 478, 541], "highest_longitudinal_frequency_at_gamma_cm-1": 708, "frequencies_at_zone_boundary_cm-1": {"q = (0, 1/2, 1)": [99, 106, 108, 200, 214, 242, 273, 332, 346, 369, 410, 445, 471, 573, 754], "q = (1/2, 0, 1/2)": [107, 107, 146, 183, 185, 251, 261, 300, 314, 335, 347, 448, 471, 523, 720], "q = (0, 0, 3/2)": [131, 131, 132, 179, 179, 181, 263, 263, 369, 425, 425, 434, 560, 560, 781]}, "dispersion_cm-1": {"(ζ, 0, 0)": {"ζ = 0": [0, 0, 0, 170, 172, 181, 243, 288, 303, 307, 307, 452, 478, 541, 708], "ζ = 3/8*": [80, 84, 120, 173, 190, 214, 276, 289, 316, 345, 346, 461, 476, 552, 727], "ζ = 3/4": [102, 118, 120, 190, 220, 235, 259, 281, 335, 401, 402, 455, 498, 558, 757], "ζ = 9/8*": [109, 113, 121, 204, 205, 221, 265, 283, 329, 403, 411, 462, 514, 549, 767], "ζ = 3/2": [99, 106, 108, 200, 214, 242, 273, 332, 346, 369, 410, 445, 471, 573, 754]}, "(ζ, ζ, 0)": {"ζ = 0": [0, 0, 0, 170, 172, 181, 243, 288, 303, 307, 307, 452, 478, 541, 708], "ζ = 1/6*": [61, 77, 110, 169, 182, 203, 271, 292, 308, 327, 334, 454, 479, 550, 720], "ζ = 1/4": [82, 97, 122, 188, 196, 220, 278, 291, 321, 353, 359, 446, 475, 564, 731], "ζ = 1/3*": [96, 104, 114, 203, 213, 226, 271, 309, 333, 362, 394, 442, 466, 573, 741], "ζ = 1/2": [99, 106, 108, 200, 214, 242, 273, 332, 346, 369, 410, 445, 471, 573, 754]}, "(0, 0, ζ)": {"ζ = 0": [0, 0, 0, 170, 170, 187, 243, 243, 288, 307, 307, 478, 478, 478, 697], "ζ = 3/8*": [49, 49, 107, 168, 168, 194, 278, 281, 281, 330, 330, 483, 483, 487, 708], "ζ = 3/4*": [95, 95, 116, 190, 190, 247, 273, 292, 292, 384, 384, 484, 508, 508, 746], "ζ = 9/8*": [121, 122, 122, 199, 199, 204, 268, 268, 342, 416, 416, 455, 544, 544, 777], "ζ = 3/2": [131, 131, 132, 179, 179, 181, 263, 263, 369, 425, 425, 434, 560, 560, 781]}}, "density_of_states": {"bin_width_cm-1": 40, "percent_of_modes": [0, 2, 15, 3, 8, 11, 8, 9, 8, 6, 3, 9, 4, 5, 2, 0, 0, 0, 5, 1]}, "mean_frequency_cm-1": 321, "mean_frequency_by_element_cm-1": {"Ba": 119, "Ti": 310, "O": 391}, "debye_temperature_of_the_mean_frequency_K": 615, "widest_gap_cm-1": 122, "branch_groups": [{"branches": 3, "range_cm-1": [0, 146], "kinetic_energy_percent": {"Ba": 89}}, {"branches": 11, "range_cm-1": [166, 575], "kinetic_energy_percent": {"O": 73, "Ti": 24}}, {"branches": 1, "range_cm-1": [697, 781], "kinetic_energy_percent": {"O": 88, "Ti": 12}}], "zero_point_energy_meV_per_atom": 59.6, "vibrational_free_energy_meV_per_atom": {"50 K": 59, "100 K": 58, "200 K": 48, "298 K": 30, "600 K": -62, "1000 K": -241}, "vibrational_entropy_J_per_K_mol_atoms": {"50 K": 1.3, "100 K": 5.1, "200 K": 13.8, "298 K": 21.1, "600 K": 36.5, "1000 K": 48.7}, "isochoric_heat_capacity_J_per_K_mol_atoms": {"50 K": 3.1, "100 K": 8.7, "200 K": 16.4, "298 K": 20.0, "600 K": 23.5, "1000 K": 24.4}, "isochoric_specific_heat_at_298_K_J_per_g_K": 0.429, "mean_on_site_force_constant_N_per_m": {"Ba": 135, "Ti": 336, "O": 168}, "rms_displacement_along_one_axis_at_298_K_Å": {"Ba": 0.071, "Ti": 0.063, "O": 0.079}, "rms_displacement_along_one_axis_at_0_K_Å": {"Ba": 0.034, "Ti": 0.038, "O": 0.057}, "rms_displacement_by_axis_at_298_K_Å": {"Ba": {"c": 0.07, "perpendicular to c": 0.072}, "Ti": {"c": 0.058, "perpendicular to c": 0.066}, "O": {"c": 0.078, "perpendicular to c": 0.08}}}, "measured": ["The measured highest Raman-active phonon that isn't an LO mode is 522 cm⁻¹, at a low temperature, by Raman spectroscopy, on a single crystal (Tenne et al., Physical Review B, 2004).", "A measured frequency includes anharmonicity, which a harmonic one leaves out, and a mode that the measurement doesn't see can lie higher.", "Measured on BaTiO3 (P4mm): heat capacity 102.5 J/(mol K) (298 K).", "Measured on BaTiO3 (P4mm): heat capacity 20.1 J/(K·mol of atoms).", "Measured on BaTiO3 (P4mm): heat capacity 24.49 cal/(mol K) (298 K).", "Measured on BaTiO3 (P4mm): standard entropy 107.9 J/(mol K) (298 K).", "Measured on BaTiO3 (P4mm): standard entropy 25.8 cal/(mol K), or 21.6 J/(K·mol of atoms) (298 K).", "Measured on BaTiO3 (P4mm): standard entropy 107.9 J/(mol K), or 21.58 J/(K·mol of atoms) (298 K)."], "ground_state": {"method": "r²SCAN", "program": "dft", "energy_above_hull_meV_per_atom": 0, "magnetic_order": "none"}, "notes_on_the_results": {"notes": ["The zone's boundary is listed only where a wave doubles the cell. The softest mode there has 85% of its kinetic energy on Ba and 11% on Ti, and moves the atoms mostly perpendicular to c. Ba moves furthest."]}, "run_times": {"this_property": ["r²SCAN single point, 31 runs: from 2 s (5 atoms, 256 k-points) to 28 s (10 atoms, 128 k-points) on 4 vCPUs (AMD EPYC), summing to 6.5 min.", "r²SCAN single point, 34 runs (20 atoms, 64 k-points): 7 to 78 s each on 16 vCPUs, summing to 7.3 min.", "r²SCAN DFPT permittivity and Born charges with their ground state (5 atoms, 128 k-points, 128-point k-mesh for the field's response in a reduced basis): 55 s on 4 vCPUs (AMD EPYC).", "phonopy, phonon spectrum and thermal properties from given force constants (5 atoms): 1 s on 4 vCPUs (AMD EPYC).", "phonopy, phonon density of states from given force constants (5 atoms): 2 s on 4 vCPUs (AMD EPYC).", "phonopy, phonon dispersion from given force constants (5 atoms): 1 s on 4 vCPUs (AMD EPYC).", "Together these used 2.4 vCPU-hours."]}}